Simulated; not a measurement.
{"formula": "MnTa3S6", "space_group": "P6_322", "property": "plasma frequency and Fermi velocity", "method": {"name": "r²SCAN", "program": "The DFT code and BoltzTraP2 26.3.1", "known_error": "In our tests on 28 metals, its plasma frequencies missed the measured ones by 13% in the median and were mostly too high, most of all in the magnets Fe and FeSn, at 1.7 and 2.6 times the measured."}, "notes": ["BoltzTraP2 interpolated the bands from 150 irreducible k-points. The sums over the Fermi surface are at 300 K, without spin–orbit coupling. The plasma frequency is Drude's, unscreened. All electrons are taken to have one mean free path λ, which isn't calculated. Correlations that make electrons heavier are left out.", "These are the figures of the magnetic order that is given, and can change much with that order.", "The remaining notes are on the crystal's structure and ground state.", "Without a U, r²SCAN can turn an insulating sulfide or selenide with moments into a metal, as r²SCAN did GaV₄S₈ in our tests, though most such metals had no gap in HSE06 either.", "r²SCAN can give a metal moments that are too large, or that the real one lacks, and can choose the wrong order."], "structure": {"cell": {"a": 5.788, "c": 12.638}, "sites": [["Mn", "2c", "1/3", "2/3", 0.25], ["Ta", "2a", 0, 0, 0], ["Ta", "4f", "1/3", "2/3", 0.5011], ["S", "12i", -0.0023, 0.3304, 0.1232]], "relaxed_in": "r²SCAN", "starting_structure": "a calculated one from the Materials Project"}, "values": {"plasma_frequency_eV": 2.33, "rms_fermi_velocity_1e5_m_per_s": 3.72, "resistivity_times_mean_free_path_1e-16_ohm_m2": 34.4, "lowest_plasma_frequency_eV": 1.19, "highest_plasma_frequency_eV": 2.73, "resistivity_times_mean_free_path_along_best_axis_1e-16_ohm_m2": 24.9, "resistivity_times_mean_free_path_along_worst_axis_1e-16_ohm_m2": 144, "spin_polarisation_of_current_percent": 35}, "ground_state": {"method": "r²SCAN", "program": "dft", "energy_above_hull_meV_per_atom": 0, "magnetic_order": "ferromagnetic"}, "notes_on_the_results": {"notes": ["The plasma frequency is 2.73 eV in the ab plane and 1.19 along c, with a root mean square of 2.33.", "The resistivity times λ is 24.9 × 10⁻¹⁶ Ω m² in the ab plane and 144 along c, with a harmonic mean of 34.4.", "The mean plasma frequency is 1.91 eV for the majority spin and 1.33 eV for the minority spin, which add in squares. In these sums the two spins have 0.19 and 0.08 states per eV and atom, with root-mean-square velocities of 3.65 and 3.90 × 10⁵ m/s. With one relaxation time, the current's spin polarisation is 35%, in favour of the majority spin."]}, "run_times": {"this_property": ["r²SCAN single point with band energies, 5 runs (20 atoms, 324 k-points, spin-polarised): from 29 s (bands at 30 k-points) to 2.4 min (bands at 320 k-points) on 16 vCPUs (AMD EPYC), summing to 7.0 min.", "BoltzTraP2, band interpolation and Boltzmann transport, 3 runs (20 atoms, 12 bands): from 4 s (30 irreducible k-points) to 5 s (150 irreducible k-points) on 4 vCPUs (AMD EPYC), summing to 13 s.", "Together these used 1.9 vCPU-hours."]}}